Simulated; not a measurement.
{"material": "amorphous Nb₆₁Si₃₉ oxide", "family": "optical oxide films and glasses", "design": {"base": "Nb", "second": "Si", "second_percent": 39, "third": null, "third_percent": 0, "fourth": null, "fourth_percent": 0}, "nominal_atomic_percent": {"Nb": 18.46, "O": 69.74, "Si": 11.8}, "method": "One cell of this glass, which learned potentials quenched from the melt and DFT then relaxed. One cell's values scatter about the glass's. Springs kept the hot anions from pairing. So fast a quench leaves more disorder than a real glass has, and the composition may really crystallise or unmix. VASP then calculated the cells in r²SCAN+rVV10 at one k-point, without spin. A learned potential proposes how the ions follow a strain or a field, and directions in which it slides are pinned. That can leave one cell's modulus a fifth too high. The moduli are Voigt's averages, an upper bound. Neighbours are counted within 1.32 times the cation's usual distance to its three nearest anions, and their means are over the cations. The mean bond length averages each kind of bond's median. The formation energy is from the elements' crystals and molecules, with no correction. The electrons' responses are plain r²SCAN's. The spectrum is of independent electrons on a finer mesh, with the empty bands raised by HSE06's shift. Tauc's line is fitted where α is 30,000 to 200,000 per cm, and no gap is given where it ends well below the cells' lowest transitions. The index is at 633 nm, from ε∞ in a finite field, with that spectrum's dispersion.", "check_against_measurements": {"summary": "Against measurements on dense films and bulk glasses of oxides and oxynitrides, this method's mean error, and its root-mean-square error in a change, were: density 1% low and 5% (45 cases); Young's modulus 18% low and 21% (29 cases); index 1% high and 3% (34 cases); dielectric constant κ 3% low and 37% (76 cases); Tauc gap 13% low and 23% (31 cases, and 1 with no value). Over amorphous materials of all sorts, they were 1% high and 2% for 50 bond lengths, and 1% high and 13% for 53 coordination numbers. No formation energy or thermal conductivity was compared.", "properties": {"density": {"bar": "met", "least_change_taken_as_resolved": "12%"}, "Young's modulus": {"bar": "missed, with an error in a change of 21% (23% among films), against a bar of 11% and 64% for predicting no change", "least_change_taken_as_resolved": "26%"}, "refractive index": {"bar": "missed, with an error in a change of 4.1% among films, against a bar of 3.5% and 19% for predicting no change", "least_change_taken_as_resolved": "7%"}, "dielectric constant κ": {"bar": "missed, with an error in a change of 37% (45% among films), against a bar of 15% and 90% for predicting no change", "least_change_taken_as_resolved": "57%"}, "Tauc gap": {"bar": "missed, with an error in a change of 23%, against a bar of 9% and 39% for predicting no change", "least_change_taken_as_resolved": "26%"}, "mean bond length": {"bar": "missed, with an error in a change of 2.7% among films, against a bar of 2% and 22% for predicting no change", "least_change_taken_as_resolved": "4%"}, "mean coordination number": {"bar": "missed, with an error in a change of 13% (15% among films), against a bar of 10% and 69% for predicting no change", "least_change_taken_as_resolved": "17%"}}}, "atoms_in_the_cell": {"Nb": 18, "O": 69, "Si": 12}, "density_g_per_cm3": 3.44, "youngs_modulus_gpa": 60.092, "mean_coordination": 4.733, "mean_bond_length_angstrom": 1.82, "formation_energy_ev_per_atom": -2.852, "bulk_modulus_gpa": 34.177, "shear_modulus_gpa": 24.894, "failures": [], "structure_from_the_learned_potential": {"cubic_cell_side_angstrom": 11.503, "positions_angstrom": {"Nb": [[11.152, 1.689, 5.463], [3.96, 0.073, 7.704], [0.368, 9.448, 9.176], [7.36, 6.452, 4.882], [0.256, 6.448, 8.118], [8.984, 5.546, 7.728], [2.247, 8.892, 1.079], [0.006, 11.36, 2.416], [6.696, 9.114, 3.802], [7.941, 3.273, 5.154], [7.597, 0.102, 6.221], [9.918, 5.749, 2.926], [8.818, 2.431, 1.785], [4.098, 9.0, 5.374], [11.144, 7.172, 11.407], [0.578, 2.448, 0.122], [6.78, 7.208, 10.001], [1.582, 4.105, 3.418]], "O": [[4.905, 2.392, 2.041], [1.014, 2.762, 4.813], [8.09, 5.891, 9.297], [7.243, 1.53, 0.599], [1.0, 7.402, 1.194], [5.887, 7.308, 4.042], [1.521, 10.033, 2.319], [7.055, 6.451, 0.171], [7.056, 1.94, 6.033], [9.936, 7.627, 2.81], [6.685, 4.575, 4.823], [9.344, 0.467, 5.882], [8.296, 11.066, 10.442], [7.845, 2.392, 3.367], [3.532, 9.882, 0.095], [9.892, 2.903, 4.967], [5.694, 8.898, 6.103], [4.182, 10.216, 9.049], [1.612, 5.796, 6.988], [0.215, 0.294, 4.218], [10.124, 10.107, 8.861], [1.16, 11.087, 8.725], [7.493, 6.472, 6.713], [10.675, 4.958, 8.57], [9.664, 3.946, 2.337], [5.586, 3.756, 8.433], [8.527, 3.954, 6.931], [3.183, 10.299, 6.353], [10.188, 10.085, 2.334], [5.25, 5.687, 1.848], [5.731, 11.212, 10.986], [0.201, 5.337, 3.488], [5.413, 6.324, 9.064], [5.306, 3.054, 10.939], [9.968, 1.111, 2.278], [6.935, 1.629, 9.51], [3.12, 7.346, 5.452], [4.787, 9.638, 3.71], [1.009, 9.119, 10.931], [0.66, 0.608, 0.807], [5.478, 0.212, 6.781], [11.43, 1.583, 7.335], [10.302, 5.839, 0.774], [2.729, 5.101, 2.269], [5.579, 8.587, 10.597], [1.068, 2.895, 2.052], [2.462, 1.308, 7.419], [10.763, 7.636, 9.562], [1.115, 8.336, 7.95], [7.773, 10.654, 7.855], [7.182, 10.786, 4.593], [10.282, 6.858, 7.025], [9.161, 5.533, 4.645], [1.169, 6.213, 10.074], [1.678, 3.983, 11.247], [3.436, 6.024, 11.442], [7.709, 9.104, 2.147], [10.296, 2.682, 0.144], [9.753, 8.47, 0.38], [3.25, 4.759, 9.207], [7.963, 8.592, 9.424], [7.822, 5.992, 2.621], [4.404, 1.433, 9.04], [8.116, 8.238, 4.699], [2.731, 4.752, 4.851], [0.961, 1.905, 9.784], [4.248, 5.454, 6.889], [3.484, 7.694, 1.896], [7.081, 3.919, 1.156]], "Si": [[1.144, 1.186, 8.349], [2.393, 5.206, 10.505], [6.8, 5.517, 1.483], [4.624, 5.063, 8.396], [3.732, 6.108, 1.535], [5.53, 2.484, 9.435], [7.073, 0.566, 10.735], [4.764, 9.983, 10.543], [9.299, 8.806, 1.893], [8.544, 10.073, 9.152], [5.881, 2.722, 0.919], [2.936, 5.828, 6.011]]}}, "structure_relaxed_by_dft": {"cubic_cell_side_angstrom": 11.454, "positions_angstrom": {"Nb": [[10.987, 1.759, 5.414], [3.757, 0.015, 7.756], [0.486, 9.384, 9.145], [7.395, 6.386, 4.851], [0.271, 6.402, 8.061], [8.963, 5.425, 7.708], [2.239, 8.851, 1.172], [0.008, 11.371, 2.382], [6.711, 9.059, 3.729], [7.923, 3.002, 5.192], [7.289, 0.178, 6.27], [9.959, 5.774, 2.937], [8.768, 2.473, 1.754], [4.025, 8.899, 5.441], [11.124, 7.114, 11.33], [0.584, 2.425, 0.095], [6.809, 7.203, 9.943], [1.639, 4.005, 3.393]], "O": [[4.892, 2.373, 2.024], [0.976, 2.739, 4.825], [8.103, 5.835, 9.276], [7.207, 1.554, 0.542], [0.983, 7.365, 1.214], [5.913, 7.288, 4.029], [1.512, 10.02, 2.388], [7.083, 6.459, 0.173], [6.604, 1.961, 5.992], [9.93, 7.646, 2.711], [6.903, 4.496, 4.748], [8.947, 1.012, 5.789], [8.286, 11.038, 10.386], [7.819, 2.263, 3.33], [3.601, 9.808, 0.274], [9.881, 3.14, 4.866], [5.427, 8.628, 6.421], [3.973, 10.158, 9.145], [1.596, 5.714, 6.911], [0.03, 0.318, 4.233], [10.201, 10.106, 8.892], [1.28, 11.049, 8.65], [7.501, 6.377, 6.684], [10.67, 4.879, 8.524], [9.566, 3.986, 2.357], [5.544, 3.73, 8.35], [8.455, 3.825, 6.943], [3.07, 10.245, 6.367], [10.168, 10.091, 2.202], [5.264, 5.687, 1.847], [5.707, 11.166, 10.923], [0.286, 5.273, 3.431], [5.455, 6.299, 9.016], [5.287, 3.064, 10.864], [9.959, 1.158, 2.202], [6.867, 1.599, 9.399], [3.027, 7.257, 5.314], [4.825, 9.593, 3.844], [1.131, 9.077, 10.89], [0.653, 0.566, 0.718], [5.396, 0.021, 6.941], [11.273, 1.501, 7.279], [10.26, 5.795, 0.715], [2.761, 5.014, 2.245], [5.583, 8.558, 10.529], [1.078, 2.767, 2.063], [2.408, 1.384, 7.366], [10.778, 7.631, 9.469], [1.225, 8.257, 7.919], [7.919, 10.67, 7.768], [7.098, 10.691, 4.696], [10.239, 6.798, 7.01], [9.305, 5.804, 4.658], [1.162, 6.15, 10.04], [1.756, 3.929, 11.227], [3.418, 6.056, 11.417], [7.699, 9.102, 2.054], [10.268, 2.733, 0.135], [9.723, 8.448, 0.263], [3.269, 4.779, 9.168], [7.985, 8.576, 9.319], [7.833, 5.999, 2.626], [4.313, 1.42, 9.016], [8.095, 8.25, 4.676], [2.794, 4.618, 4.829], [0.873, 1.925, 9.693], [4.249, 5.484, 6.834], [3.448, 7.636, 2.011], [7.062, 3.92, 1.145]], "Si": [[1.072, 1.194, 8.27], [2.415, 5.183, 10.478], [6.815, 5.524, 1.483], [4.632, 5.07, 8.333], [3.735, 6.083, 1.561], [5.463, 2.468, 9.361], [7.043, 0.569, 10.65], [4.723, 9.928, 10.56], [9.285, 8.801, 1.777], [8.605, 10.057, 9.101], [5.856, 2.719, 0.894], [2.924, 5.76, 5.94]]}}, "run_times": ["melt and quench on the learned potential PET-MAD-S 1.6 (with VASP's single points, to correct its pressure), 6 runs (96 to 99 atoms): 7,385 to 14,129 s each on 4 vCPUs (AMD EPYC).", "r²SCAN+rVV10 relaxation in VASP, 6 runs (96 to 99 atoms): 502 to 1,706 s each on 16 vCPUs (AMD EPYC, Intel Xeon).", "r²SCAN response to a field in VASP, 4 runs (96 to 99 atoms): 2,248 to 3,239 s each on 16 vCPUs (AMD EPYC, Intel Xeon).", "r²SCAN response to a field in VASP (again, by damped steps, as the Born charges had missed their sum rule), 3 runs (96 to 99 atoms): 2,039 to 6,392 s each on 16 vCPUs (AMD EPYC, Intel Xeon).", "r²SCAN+rVV10 force constants in VASP, 4 runs (96 to 99 atoms): 432 to 1,193 s each on 16 vCPUs (AMD EPYC, Intel Xeon).", "r²SCAN+rVV10 elastic constants in VASP, with no result: 1,373 s on 16 vCPUs (AMD EPYC).", "HSE06 levels in VASP, 4 runs (96 to 99 atoms): 256 to 433 s each on 16 vCPUs (AMD EPYC, Intel Xeon).", "r²SCAN optical spectrum in VASP, 4 runs (96 to 99 atoms): 895 to 1,356 s each on 16 vCPUs (AMD EPYC, Intel Xeon).", "r²SCAN+rVV10 elastic constants in VASP, 5 runs (96 to 99 atoms): 968 to 2,365 s each on 16 vCPUs (AMD EPYC)."]}